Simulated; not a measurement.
{"property": "hyperfine couplings of a paramagnetic defect, as ESR and ENDOR would see them", "host": "hafnon, HfSiO₄", "formula": "HfSiO4", "defect": "a vacancy of O", "symbol": "v_O", "charge": 1, "spin_S": "1/2", "method": "Every coupling is calculated by DFT, and not measured, in the plane-wave PAW program VASP 6.6.1 (a patched build), with the tensors as in Szász, Hornos, Marsman and Gali (Phys. Rev. B 88, 075202). Each is under its method's name: the screened hybrid HSE06; DD-PBE0, an unscreened hybrid with a share of 1/ε∞ = 0.269 of exact exchange (with ε∞ from r²SCAN in our DFT code); the meta-GGA r²SCAN; or the GGA PBEsol. With less exact exchange a trapped carrier tends to spread further. The cell has 180 sites, on r²SCAN's lattice from our DFT code, with the Γ point alone, a cutoff of 400 eV and the PAW files Hf_sv, O and Si_GW. The starting structure and the spin came from an earlier search over sites, shapes and spins, in r²SCAN and HSE06 in our DFT code. HSE06 relaxed it at that spin, aiming at forces under 0.05 eV/Å. Each method was then made self-consistent at that one structure and spin, from HSE06's orbitals. The contact term includes VASP's perturbative term for the core's polarisation at O, which VASP finds with a GGA's potential in every method. It leaves out the frozen core's polarisation at Hf and Si. No quadrupole coupling is given for Hf, as the field gradient there depends too much on the PAW file or on spin–orbit coupling. The calculation is scalar-relativistic, with no spin–orbit coupling, and so has no g shift and no orbital term. It has no vibrations either. Nuclear spins, moments and abundances are from EasySpin's table, after Stone (IAEA INDC(NDS)-0658 and 0650).", "lab_check": "For nuclei other than transition-metal guests' own, the method passed its check against 73 measured couplings of 45 centres: HSE06's median error in a coupling's size was 7%, with 65 within 30%. DD-PBE0's was 7%, r²SCAN's 10% and PBEsol's 19%. HSE06's median error in 16 measured quadrupole couplings' sizes was 8%, and 58 of 71 centres had the point group of their source's model. Signs weren't checked, and many of the measured values were read from abstracts or from others' tables. Another 8 measured centres have no finished calculation.", "known_error": "In tests in HSE06 on a few centres, the largest coupling of the atom with the most spin changed by up to 7% in a cell twice as large (5 centres, in SiC, AlN, Si₃N₄ and HfO₂), by up to 3% with a higher cutoff and finer grids (9 centres), and by under 1% when relaxed further (10). In the first two of those tests, weaker couplings changed by up to 11% and 6%. All of those were at the Γ point. For five more centres in smaller cells of InGaZnO₄, In₂O₃ and ZnO, three of them at a mean-value point, the higher cutoff and finer grids changed none by over 4%. In narrower gaps the spin reaches further, and the errors are larger: for Se⁺ in Si, in PBEsol, 512 sites on a mesh changed the nearest Si's coupling by about 20%, and a weaker one by over a factor of two. Each PAW file was tested on a few small radicals or free ions, against all-electron X2C in PySCF in the same functional, with the coupling's operator by our own code. Each isotope below has VASP's error in a for the worst test with s-like spin, and for the worst with pure p or d spin, whose a comes from polarisation alone, where there was such a test. Those errors are percentages of the all-electron HSE06 value, and a positive one lies on the side away from zero. With p or d spin, much of r²SCAN's and PBEsol's difference from HSE06 in a is this error in the core's treatment, so b and the atoms' spins compare the functionals more fairly. The field gradients weren't tested in that way. Quadrupole couplings of B, Zn, Ga, Ge and In may be somewhat off. Searching 61 defects again, with three times the random moves, found a lower state at 7 of their 183 stable charges (4%).", "definitions": "Couplings are for H = S·A·I, with the state's whole spin S, and include the sign of the isotope's magnetic moment. The isotropic part a is the contact term. The axial part b is half of the dipolar principal value of largest size, so an axial tensor has a + 2b along its axis and a − b across it. At g = 2, 28.0 MHz splits a line by 1 mT. Vzz is the electric field gradient's principal value of largest size, and η is |Vxx − Vyy|/|Vzz|. In the methods other than HSE06, b and Vzz are from the principal values whose axes lie nearest to HSE06's. An atom's spin is the net spin, in electrons, of all the space that is nearer to it than to any other atom, so a vacancy's is shared among its neighbours. The parts by angular momentum are those within its PAW sphere, which misses much of a diffuse orbital and can take in some of a neighbour's. Places are in Å from the defect's middle. They and the axes are in the Cartesian frame of the primitive cell below. A small v is a vacancy.", "notes": ["In the search this charge was never the lowest, at any Fermi level in the gap, so it would be seen only out of equilibrium, as after light or irradiation."], "structure_in_HSE06": {"in_words": "A 3-fold site of O is empty.", "atoms_as_element_x_y_z_spin": ["Si 0.00 -1.21 -1.10 0.53", "Hf 0.00 2.21 0.40 0.07", "O 0.00 -2.33 0.06 0.08", "O 0.00 0.84 2.20 0.03", "Hf 0.00 -1.29 2.02 0.04", "O 1.22 -1.21 -2.16 0.05", "O -1.23 -1.21 -2.16 0.05", "O 1.20 2.03 -1.46 0.03", "O -1.20 2.03 -1.46 0.03", "O 2.03 -1.17 1.48 0.02", "O -2.04 -1.17 1.48 0.02"]}, "spin_on_all_atoms_by_element": {"HSE06": {"Hf": 0.12, "O": 0.34, "Si": 0.54}, "DD-PBE0": {"Hf": 0.12, "O": 0.34, "Si": 0.54}, "r²SCAN": {"Hf": 0.12, "O": 0.35, "Si": 0.53}, "PBEsol": {"Hf": 0.14, "O": 0.36, "Si": 0.5}}, "isotopes": {"²⁹Si": {"I": "1/2", "γ/2π_MHz/T": -8.465, "natural_abundance_percent": 4.6832, "tests_on_radicals": {"with s-like spin": {"all_electron_a_in_HSE06_MHz": -416, "VASP's_error_percent": {"HSE06": 1, "r²SCAN": -5, "PBEsol": 2}}, "with pure p spin": {"all_electron_a_in_HSE06_MHz": -145, "VASP's_error_percent": {"HSE06": 3, "r²SCAN": -15, "PBEsol": 8}}, "VASP's_error_in_b_in_HSE06_percent": -1}}, "¹⁷O": {"I": "5/2", "γ/2π_MHz/T": -5.774, "Q_barn": -0.0256, "natural_abundance_percent": 0.038, "tests_on_radicals": {"with s-like spin": {"all_electron_a_in_HSE06_MHz": -275, "VASP's_error_percent": {"HSE06": 3, "r²SCAN": 15, "PBEsol": 6}}, "with pure p spin": {"all_electron_a_in_HSE06_MHz": -58.8, "VASP's_error_percent": {"HSE06": 5, "r²SCAN": 69, "PBEsol": 19}}, "VASP's_error_in_b_in_HSE06_percent": 2}}, "¹⁷⁷Hf": {"I": "7/2", "γ/2π_MHz/T": 1.728, "Q_barn": 3.37, "natural_abundance_percent": 18.6, "tests_on_radicals": {"with pure d spin": "none", "with s-like spin": {"all_electron_a_in_HSE06_MHz": 511, "VASP's_error_percent": {"HSE06": 10, "r²SCAN": 10, "PBEsol": 12}}, "VASP's_error_in_b_in_HSE06_percent": -7}}}, "about_the_shells": "No symmetry was imposed on the runs. The approximate point group has those of the crystal's operations that keep the nearby atoms within 0.07 Å (0.2 Å in a flexible network, if its bonds match), and the main spins and their couplings within 15%, in HSE06 or on a mesh if one was run. Spins and tensors are averaged over it, since the supercell and its k-point often have less symmetry than the defect. Where they split like nuclei by more than that, the group found is too low. A shell is the nuclei of one element that lie about as far from the defect's middle and whose principal values match within about 5% of the largest, by symmetry or by chance. Its values are their mean, and its place, neighbours and axis are those of one of them. Only the defect's own atoms, those with the most spin and the most strongly coupled are given, and none that lies nearly as close to the defect's image in the next cell. The values are for one frozen structure, whose spin can be gathered on fewer atoms than ESR finds. A real centre that hops or tunnels between like distortions shows their average, and one on another of the host's sites may differ.", "approximate_point_group": "Cs", "shells": [{"nucleus": "²⁹Si", "count": 1, "role": "the one with the most spin in HSE06", "place_Å": "0.00 -1.21 -1.10", "neighbours": "3 O at 1.61 Å", "spin_on_each_atom": {"HSE06": 0.533, "DD-PBE0": 0.534, "r²SCAN": 0.527, "PBEsol": 0.492}, "spin_in_its_sphere_in_HSE06": {"s": 0.058, "p": 0.114, "d": 0.026}, "isotropic_a_MHz": {"HSE06": -517, "DD-PBE0": -519, "r²SCAN": -539, "PBEsol": -486}, "axial_b_MHz": {"HSE06": -41.8, "DD-PBE0": -42.0, "r²SCAN": -41.5, "PBEsol": -37.7}, "principal_values_in_HSE06_MHz": [-601, -476, -475], "axis_of_b_in_HSE06": "0.00 0.84 0.54"}, {"nucleus": "¹⁷O", "count": 1, "place_Å": "0.00 -2.33 0.06", "from_the_nearest_atom_with_the_most_spin_Å": 1.61, "neighbours": "1 Si at 1.61 Å and 2 Hf at 2.22 to 2.23 Å", "spin_on_each_atom": {"HSE06": 0.085, "DD-PBE0": 0.085, "r²SCAN": 0.085, "PBEsol": 0.084}, "spin_in_its_sphere_in_HSE06": {"s": 0.006, "p": 0.061}, "isotropic_a_MHz": {"HSE06": -53.1, "DD-PBE0": -53.5, "r²SCAN": -56.4, "PBEsol": -47.6}, "core's_part_of_a_in_HSE06_MHz": 9.91, "axial_b_MHz": {"HSE06": -13.6, "DD-PBE0": -13.6, "r²SCAN": -13.8, "PBEsol": -13.0}, "principal_values_in_HSE06_MHz": [-80.3, -40.2, -38.9], "axis_of_b_in_HSE06": "0.00 0.99 -0.12", "quadrupole_coupling_eQVzz/h_MHz": {"HSE06": 3.74, "DD-PBE0": 3.73, "r²SCAN": 3.54, "PBEsol": 3.47}, "η_in_HSE06": 0.85}, {"nucleus": "¹⁷O", "count": 2, "place_Å": "1.22 -1.21 -2.16", "from_the_nearest_atom_with_the_most_spin_Å": 1.61, "neighbours": "1 Si at 1.61 Å and 2 Hf at 2.13 to 2.29 Å", "spin_on_each_atom": {"HSE06": 0.054, "DD-PBE0": 0.054, "r²SCAN": 0.054, "PBEsol": 0.055}, "spin_in_its_sphere_in_HSE06": {"s": 0.004, "p": 0.043}, "isotropic_a_MHz": {"HSE06": -29.9, "DD-PBE0": -30.1, "r²SCAN": -32.2, "PBEsol": -26.2}, "core's_part_of_a_in_HSE06_MHz": 7.08, "axial_b_MHz": {"HSE06": -9.26, "DD-PBE0": -9.3, "r²SCAN": -9.56, "PBEsol": -8.96}, "principal_values_in_HSE06_MHz": [-48.4, -20.9, -20.3], "axis_of_b_in_HSE06": "-0.30 0.59 0.75", "quadrupole_coupling_eQVzz/h_MHz": {"HSE06": -3.11, "DD-PBE0": -3.11, "r²SCAN": -2.94, "PBEsol": -2.88}, "η_in_HSE06": 0.72}, {"nucleus": "¹⁷⁷Hf", "count": 1, "place_Å": "0.00 -4.53 0.41", "from_the_nearest_atom_with_the_most_spin_Å": 3.65, "neighbours": "8 O at 2.09 to 2.27 Å", "spin_on_each_atom": {"HSE06": 0.009, "DD-PBE0": 0.009, "r²SCAN": 0.01, "PBEsol": 0.011}, "spin_in_its_sphere_in_HSE06": {"s": 0.001, "p": 0.001, "d": 0.007}, "isotropic_a_MHz": {"HSE06": 23.4, "DD-PBE0": 23.3, "r²SCAN": 23.8, "PBEsol": 25.8}, "axial_b_MHz": {"HSE06": 1.95, "DD-PBE0": 1.95, "r²SCAN": 1.94, "PBEsol": 2.18}, "principal_values_in_HSE06_MHz": [27.3, 21.5, 21.4], "axis_of_b_in_HSE06": "0.00 1.00 -0.09"}, {"nucleus": "¹⁷⁷Hf", "count": 1, "place_Å": "0.00 2.21 0.40", "from_the_nearest_atom_with_the_most_spin_Å": 3.74, "neighbours": "7 O at 2.02 to 2.26 Å", "spin_on_each_atom": {"HSE06": 0.07, "DD-PBE0": 0.069, "r²SCAN": 0.069, "PBEsol": 0.077}, "spin_in_its_sphere_in_HSE06": {"s": 0.001, "p": 0.002, "d": 0.02}, "isotropic_a_MHz": {"HSE06": 18.3, "DD-PBE0": 18.4, "r²SCAN": 18.0, "PBEsol": 26.1}, "axial_b_MHz": {"HSE06": 3.59, "DD-PBE0": 3.59, "r²SCAN": 3.66, "PBEsol": 4.08}, "principal_values_in_HSE06_MHz": [25.5, 15.2, 14.2], "axis_of_b_in_HSE06": "0.00 0.96 0.29"}, {"nucleus": "¹⁷O", "count": 1, "place_Å": "0.00 0.84 2.20", "from_the_nearest_atom_with_the_most_spin_Å": 3.88, "neighbours": "1 Si at 1.66 Å and 2 Hf at 2.14 to 2.26 Å", "spin_on_each_atom": {"HSE06": 0.03, "DD-PBE0": 0.03, "r²SCAN": 0.03, "PBEsol": 0.032}, "spin_in_its_sphere_in_HSE06": {"s": 0.001, "p": 0.006}, "isotropic_a_MHz": {"HSE06": -8.34, "DD-PBE0": -8.48, "r²SCAN": -10.2, "PBEsol": -7.24}, "core's_part_of_a_in_HSE06_MHz": 0.83, "axial_b_MHz": {"HSE06": -1.59, "DD-PBE0": -1.6, "r²SCAN": -1.83, "PBEsol": -1.5}, "principal_values_in_HSE06_MHz": [-11.5, -6.78, -6.74], "axis_of_b_in_HSE06": "0.00 0.32 0.95", "quadrupole_coupling_eQVzz/h_MHz": {"HSE06": 3.77, "DD-PBE0": 3.77, "r²SCAN": 3.56, "PBEsol": 3.47}, "η_in_HSE06": 0.93}, {"nucleus": "¹⁷O", "count": 2, "place_Å": "-1.20 2.03 -1.46", "from_the_nearest_atom_with_the_most_spin_Å": 3.47, "neighbours": "1 Si at 1.63 Å and 2 Hf at 2.14 to 2.22 Å", "spin_on_each_atom": {"HSE06": 0.026, "DD-PBE0": 0.026, "r²SCAN": 0.027, "PBEsol": 0.028}, "spin_in_its_sphere_in_HSE06": {"s": 0.001, "p": 0.011}, "isotropic_a_MHz": {"HSE06": -6.07, "DD-PBE0": -6.13, "r²SCAN": -7.26, "PBEsol": -5.21}, "core's_part_of_a_in_HSE06_MHz": 1.85, "axial_b_MHz": {"HSE06": -2.56, "DD-PBE0": -2.57, "r²SCAN": -2.91, "PBEsol": -2.6}, "principal_values_in_HSE06_MHz": [-11.2, -3.58, -3.46], "axis_of_b_in_HSE06": "-0.23 0.95 -0.22", "quadrupole_coupling_eQVzz/h_MHz": {"HSE06": -2.49, "DD-PBE0": -2.49, "r²SCAN": -2.31, "PBEsol": -2.25}, "η_in_HSE06": 0.79}, {"nucleus": "¹⁷⁷Hf", "count": 1, "place_Å": "0.00 -1.29 2.02", "from_the_nearest_atom_with_the_most_spin_Å": 3.12, "neighbours": "7 O at 2.06 to 2.22 Å", "spin_on_each_atom": {"HSE06": 0.037, "DD-PBE0": 0.037, "r²SCAN": 0.036, "PBEsol": 0.044}, "spin_in_its_sphere_in_HSE06": {"p": 0.001, "d": 0.016}, "isotropic_a_MHz": {"HSE06": -6.88, "DD-PBE0": -6.89, "r²SCAN": -8.68, "PBEsol": -2.61}, "axial_b_MHz": {"HSE06": 1.73, "DD-PBE0": 1.71, "r²SCAN": 1.68, "PBEsol": 2.1}, "principal_values_in_HSE06_MHz": [-8.81, -8.41, -3.43], "axis_of_b_in_HSE06": "0.00 -0.67 0.75"}], "agreement_between_methods": {"about": "Each is against HSE06. The overlap is 1 − Σ|s − s′|/Σ(|s| + |s′|) over all atoms, and is 1 where their spins are the same. The counts and the mean are over the shells above that have a principal value of 5 MHz or more in HSE06, and the mean is of the changes' sizes, in the principal value whose axis lies nearest to that of HSE06's largest. DD-PBE0 has nearly HSE06's share of exact exchange in this host, so their agreement is little test.", "DD-PBE0": {"overlap_of_the_atoms'_spins": 1.0, "shells_with_the_same_sign_of_a": "8 of 8", "same_strongest_shell": true, "mean_change_in_the_largest_principal_value_percent": 1}, "r²SCAN": {"overlap_of_the_atoms'_spins": 0.99, "shells_with_the_same_sign_of_a": "8 of 8", "same_strongest_shell": true, "mean_change_in_the_largest_principal_value_percent": 9}, "PBEsol": {"overlap_of_the_atoms'_spins": 0.96, "shells_with_the_same_sign_of_a": "8 of 8", "same_strongest_shell": true, "mean_change_in_the_largest_principal_value_percent": 16}}, "host_crystal": {"space_group": "I4_1/amd", "primitive_cell_Å": ["3.2906 3.2906 2.9854", "-3.2906 -3.2906 2.9854", "3.2906 -3.2906 -2.9854"], "supercell_matrix": [[3, 1, 1], [-1, 0, 2], [-2, -3, -2]], "nearest_image_Å": 13.7}, "run_times": ["a rough start in PBEsol or PBEsol+U, an HSE06 relaxation, and the couplings in HSE06 and then in the three other methods, in VASP (179 atoms): 8,712 s on 16 vCPUs (AMD EPYC)."]}